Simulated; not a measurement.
{"formula": "NaCSO3Cl3·H2O", "space_group": "P2_1/c", "property": "orbital make-up of the electronic states", "method": {"name": "r²SCAN+rVV10, with Löwdin's projections of the states", "program": "our DFT code", "known_error": "In our tests on 61 crystals, our DFT code and VASP agreed within 0.05 eV on a centre and 1 point on a share nine times in ten, but another choice of orbitals often changes a share by 10 to 60% of itself, and typically moves a centre by 0.1 eV, or by 0.3 for an early metal's d and 0.7 for a metal's p."}, "notes": ["Our DFT code projects the states on free atoms' orbitals, made orthogonal by Löwdin's method, and our own script averages over energy, so counts and shares are approximate.", "A shell's centre is the mean energy of the middle 80% of its filled states, over all its element's atoms, and its marks are the means around their 10% and 90% points. Its count includes its share of the bonds, so a formally empty shell has one too.", "Energies are from the valence-band top, and states are counted down to −12 eV. A shell may have gaps between its marks, so its centre is a mean and needn't be a level. Weight in a distant band can pull a mark far out, and the centre too.", "The shares of the highest filled and the lowest empty state are means over any states that are degenerate with them. Those within 0.3 eV can differ, since a flatter band nearby can outweigh that state.", "The remaining notes are on the crystal's structure and ground state.", "The gap in r²SCAN+rVV10 is typically 20 to 30% too narrow, by our tests."], "caution": "Some of these results are doubtful; see the notes after them.", "values": {"filled_shells": {"H 1s": {"electrons_per_atom": 0.4, "centre_eV": -6.13, "lower_mark_eV": -7.0, "upper_mark_eV": -3.1}, "C 2p": {"electrons_per_atom": 2.2, "centre_eV": -5.36, "lower_mark_eV": -9.0, "upper_mark_eV": -1.5}, "S 3p": {"electrons_per_atom": 1.6, "centre_eV": -6.28, "lower_mark_eV": -10.7, "upper_mark_eV": -2.9}, "Cl 3p": {"electrons_per_atom": 5.0, "centre_eV": -2.02, "lower_mark_eV": -5.9, "upper_mark_eV": -0.4}, "O 2p": {"electrons_per_atom": 4.9, "centre_eV": -2.53, "lower_mark_eV": -6.3, "upper_mark_eV": -0.3}}, "shares_within_0.3_eV_of_the_valence_band_top_percent": {"O 2p": 70, "Cl 3p": 25, "C 2p": 2, "the rest": 2}, "shares_within_0.3_eV_of_the_conduction_band_bottom_percent": {"Cl 3p": 45, "C 2p": 11, "O 2p": 1, "the rest": 43}, "shares_of_the_highest_filled_state_percent": {"O 2p": 90, "Cl 3p": 9, "the rest": 1}, "shares_of_the_lowest_empty_state_percent": {"Cl 3p": 45, "C 2p": 10, "O 2p": 1, "the rest": 43}}, "structure": {"cell": {"a": 12.31, "b": 5.778, "c": 10.454, "beta": 105.18}, "sites": [["Na", "4e", 0.0964, 0.0478, 0.2242], ["H", "4e", 0.1275, -0.012, 0.8138], ["H", "4e", 0.1165, 0.1429, 0.9315], ["C", "4e", 0.3221, 0.583, 0.0573], ["S", "4e", 0.1732, 0.5446, 0.0639], ["Cl", "4e", 0.342, 0.0776, 0.4198], ["Cl", "4e", 0.3461, 0.62, 0.5354], ["Cl", "4e", 0.4119, 0.0203, 0.7062], ["O", "4e", 0.0825, 0.1096, 0.8384], ["O", "4e", 0.107, 0.6187, 0.9345], ["O", "4e", 0.1638, 0.6912, 0.1735], ["O", "4e", 0.166, 0.2025, 0.5894]], "relaxed_in": "r²SCAN+rVV10", "starting_structure": "a measured one from the Crystallography Open Database"}, "ground_state": {"method": "r²SCAN+rVV10", "program": "our DFT code", "energy_above_hull_meV_per_atom": 138, "magnetic_order": "none"}, "notes_on_the_results": {"notes": ["What a shell has below the lowest energy that is counted, as in the 2s bands of N, O and F, is left out, so its count can be short. That limit may run through a band here, so the marks and centres of S 3p may depend on it.", "The rest of the states lies in shells that aren't named, such as most elements' outer s, or in no orbital, as between the atoms. At the conduction-band bottom it is so large that the named shells are a poor description. Most metals' empty p shells aren't projected on, so their neighbours' counts and shares take in part of that weight.", "The remaining notes are on the crystal's structure and ground state.", "Its volume ends 7% smaller than in the measured structure from which it began. The calculation leaves out thermal and zero-point expansion."]}, "run_times": {"this_property": ["Our DFT code, r²SCAN+rVV10 single point with density of states (48 atoms, 45 k-points, 300-point k-mesh for the density of states): 1.7 min on 16 vCPUs (AMD EPYC)."]}}